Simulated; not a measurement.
{"formula": "Ca4Bi6O13", "space_group": "Amm2", "property": "relaxed structure and formation energy", "method": {"name": "r²SCAN", "program": "dft", "known_error": "On oxides and halides in our tests, it missed measured formation enthalpies by 0.07 eV per atom and volumes by 1% on average. Its competing phases and elements may have used any of our builds. Put on one zero, their energies agreed within 0.13 meV per atom in nine of ten, but about one magnetic run in fifty ended in another state."}, "notes": ["A learned potential took the relaxation's first steps, and DFT finished it. No distortion of lower symmetry was looked for, except any that an order of spins or orbitals brings, so the crystal may be unstable against one.", "The values with spin–orbit coupling rest on a further run, with no atom moved. All the others leave it out. In our tests on four compounds of Pb, formation energies lay 0.12 eV per atom below measured enthalpies on average without the coupling, and 0.03 below with it.", "The hull is built from a list of measured and predicted phases of these elements, in the same method. Most of those were relaxed by a learned potential and then loosely by DFT, which in a few left the potential's cell as it was.", "Without spin–orbit coupling, which lowers free atoms of Tl, Pb, Bi and Po, the cohesive energy is too high.", "A label such as Bi1 counts that element's sites, in the structure's order.", "The formation energy is relative to fcc Ca, rhombohedral Bi and O₂ molecules.", "With spin–orbit coupling a gap in r²SCAN is usually too narrow, so it needn't be nearer the real one than the gap without."], "caution": "Some of these results are doubtful; see the notes after them.", "structure": {"cell": {"a": 7.229, "b": 17.476, "c": 5.935}, "sites": [["Ca", "8f", 0.2469, 0.2147, 0], ["Bi", "4c", 0.2722, 0, 0.0705], ["Bi", "4d", 0, 0.1118, 0.5495], ["Bi", "4e", 0.5, 0.1137, 0.5578], ["O", "2a", 0, 0, 0.1677], ["O", "4d", 0, 0.217, 0.7157], ["O", "4e", 0.5, 0.2203, 0.7059], ["O", "8f", 0.2432, 0.1536, 0.3559], ["O", "8f", 0.267, 0.0895, 0.84]], "relaxed_in": "r²SCAN", "before_relaxation": {"source": "a calculated one from the Alexandria database", "space_group": "Amm2", "cell": {"a": 7.267, "b": 17.745, "c": 6.014}, "sites": [["Ca", "8f", 0.2477, 0.2148, 0], ["Bi", "4c", 0.2687, 0, 0.0697], ["Bi", "4d", 0, 0.1126, 0.5533], ["Bi", "4e", 0.5, 0.1139, 0.5564], ["O", "2a", 0, 0, 0.1998], ["O", "4d", 0, 0.2199, 0.7121], ["O", "4e", 0.5, 0.2198, 0.7122], ["O", "8f", 0.2508, 0.153, 0.3538], ["O", "8f", 0.2546, 0.0898, 0.8391]]}}, "values": {"formation_energy_eV_per_atom": -1.988, "energy_above_hull_meV_per_atom": 4, "cohesive_energy_eV_per_atom": 4.55, "band_gap_eV": 2.27, "density_g_per_cm3": 7.18, "volume_Å3_per_atom": 16.3, "magnetic_order": "none", "formation_energy_with_spin_orbit_eV_per_atom": -1.885, "band_gap_with_spin_orbit_eV": 2.15, "dimensions_of_bonding": 3, "is_polar": true, "nearest_neighbours_Å": {"Bi–O": 2.05, "Ca–O": 2.37}, "neighbours": {"Ca": "7 O at 2.37 to 2.53 Å", "Bi1": "3 O (1 at 2.05 and 2 at 2.08 Å) and 1 Bi at 3.29 Å [BiO₃, with angles of 98 and 100°]", "Bi2": "6 O (3 at 2.09 to 2.22, 2 at 2.62 and 1 at 2.99 Å) [1 more O at 3.59 Å]", "Bi3": "5 O (1 at 2.06, 2 at 2.32 and 2 at 2.41 Å)", "O1": "4 Bi (2 at 2.05 and 2 at 2.99 Å, the nearest two 147° apart)", "O2 and O3": "1 Bi at 2.06 to 2.09 Å and 4 Ca at 2.46 to 2.53 Å", "O4": "2 Bi at 2.22 and 2.32 Å and 2 Ca at 2.37 and 2.46 Å", "O5": "3 Bi (1 at 2.08, 1 at 2.41 and 1 at 2.62 Å) and 1 Ca at 2.39 Å"}, "shortest_distances_of_other_pairs_Å": {"Ca–Ca": 3.21, "Ca–Bi": 3.53}, "lowest_mixture_of_other_formulas": [{"formula": "CaBi2O4", "space_group": "C2/c", "share_of_atoms": 0.913, "formation_energy_eV_per_atom": -1.875, "structure_is_from": "the Materials Project"}, {"formula": "CaO", "space_group": "Fm-3m", "share_of_atoms": 0.087, "formation_energy_eV_per_atom": -3.219, "structure_is_from": "the Materials Project"}], "energy_above_that_mixture_meV_per_atom": 4}, "measured": ["Measured: band gap 2.82 eV (powder, diffuse reflectance)."], "notes_on_the_results": {"notes": ["Through its 7 O, Ca shares faces with 2 Ca, edges with 2 Ca and 4 Bi, and corners with 4 Ca and 3 Bi. Through its 3 O, Bi1 shares corners with 2 Ca and 7 Bi (Bi–O–Bi 102 to 147°). Through its 6 O, Bi2 shares edges with 4 Ca and 2 Bi, and corners with 2 Ca and 5 Bi (Bi–O–Bi 82 to 124°). Through its 5 O, Bi3 shares edges with 4 Ca and 2 Bi, and corners with 2 Ca and 2 Bi (Bi–O–Bi 125°).", "No other structure of this formula was found to lie lower.", "No moments survive from a start with parallel spins.", "Whether the band gap is direct is left open, since the calculated cell is nearly 2 copies of a smaller one, whose bands it folds together.", "Without spin–orbit coupling, a wide gap in r²SCAN of an oxide of Bi is typically within about 10% of the measured edge of absorption."]}, "run_times": {"relaxation_and_ground_state": ["The learned potential PET-MAD, first guess at the structure, which DFT may not use (23 atoms): 16 s on 4 vCPUs (AMD EPYC).", "r²SCAN single point, 2 runs (23 atoms, 24 k-points): 13 s and 40 s (spin-polarised) on 4 vCPUs (AMD EPYC).", "r²SCAN single point (23 atoms, 120 k-points): 19 s on 16 vCPUs (AMD EPYC).", "r²SCAN relaxation (23 atoms, 24 k-points, 7 steps): 18 s on 16 vCPUs (AMD EPYC).", "r²SCAN single point with band energies (23 atoms, 24 k-points, bands at 49 k-points): 21 s on 16 vCPUs (AMD EPYC).", "r²SCAN single point with band energies (23 atoms, 24 k-points, bands at 9 k-points): 27 s on 4 vCPUs (AMD EPYC).", "r²SCAN+SOC single point with band energies, 2 runs (23 atoms, 24 k-points): 40 s (bands at 11 k-points) and 55 s (with a search for the band edges over many further k-points) on 16 vCPUs (AMD EPYC).", "Together these used 47 vCPU-minutes."]}}